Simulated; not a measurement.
{"formula": "WO3", "space_group": "P-1", "property": "Seebeck coefficient against doping and temperature", "of": {"carriers": "electrons"}, "method": {"name": "Boltzmann equation at a constant relaxation time, on r²SCAN's bands with spin–orbit coupling", "program": "The DFT code and BoltzTraP2 26.3.1"}, "notes": ["BoltzTraP2 interpolated the bands from 511 k-points that symmetry leaves distinct, and misses further points near the edges by about 1 meV.", "Each mass is that of one parabolic band with as many electrons and the same conductivity or Seebeck coefficient.", "While one sign of carrier conducts, the coefficient depends on how the relaxation time changes with energy, and not on its length. The second set of values has scattering in proportion to the density of states, which in doped crystals missed measurements by more, nearly always falling short, and sometimes had the wrong sign.", "The highest power factor is sought among the dopings of 10¹⁷ to 10²¹ per cm³ that give the coefficient the carriers' own sign, and leave the Fermi level within 0.5 eV of the gap.", "Doping only moves the Fermi level in the static crystal's bands, which is crude at 10²¹ per cm³. Phonon drag and polarons are left out, and whether the crystal can be so doped or so heated isn't calculated.", "The remaining notes are on the crystal's structure and ground state.", "The gap in r²SCAN is typically 20 to 30% too narrow, by our tests."], "caution": "Some of these results are doubtful; see the notes after them.", "values": {"net_doping_per_cm3": [1e+18, 1e+19, 1e+20, 1e+21], "seebeck_coefficient_microvolt_per_K": {"300 K": [-564, -366, -169, -29], "600 K": [-625, -427, -229, -63], "900 K": [-664, -466, -269, -95]}, "seebeck_coefficient_with_scattering_by_density_of_states_microvolt_per_K": {"300 K": [-532, -338, -158, -6], "600 K": [-607, -409, -213, -27], "900 K": [-640, -441, -243, -51]}, "seebeck_coefficient_by_axis_microvolt_per_K": {"best conducting": {"300 K": [-561, -363, -168, -31], "600 K": [-625, -426, -229, -65], "900 K": [-665, -466, -269, -95]}, "second": {"300 K": [-569, -370, -172, -23], "600 K": [-624, -426, -227, -49], "900 K": [-658, -460, -261, -78]}, "third": {"300 K": [-479, -284, -114, -193], "600 K": [-714, -521, -364, -244], "900 K": [-890, -694, -500, -257]}}, "conductivity_over_relaxation_time_1e18_per_ohm_m_s": {"300 K": [0.051, 0.51, 5.2, 46], "600 K": [0.051, 0.51, 5.1, 45], "900 K": [0.049, 0.49, 4.9, 44]}, "conductivity_over_relaxation_time_by_axis_1e18_per_ohm_m_s": {"best conducting": {"300 K": [0.088, 0.88, 8.9, 79], "600 K": [0.087, 0.87, 8.6, 78], "900 K": [0.084, 0.84, 8.3, 75]}, "second": {"300 K": [0.065, 0.65, 6.7, 58], "600 K": [0.066, 0.66, 6.6, 54], "900 K": [0.062, 0.62, 6.2, 50]}, "third": {"300 K": [0.00091, 0.0086, 0.057, 1.5], "600 K": [0.00073, 0.0073, 0.072, 3.4], "900 K": [0.0016, 0.016, 0.18, 5.4]}}, "fermi_level_above_the_conduction_band_bottom_eV": {"300 K": [-0.1, -0.04, 0.03, 0.27], "600 K": [-0.25, -0.13, 0.0, 0.26], "900 K": [-0.42, -0.24, -0.05, 0.24]}, "conductivity_mass_in_electron_masses": {"300 K": [0.55, 0.55, 0.54, 0.61], "600 K": [0.55, 0.55, 0.55, 0.63], "900 K": [0.57, 0.57, 0.58, 0.65]}, "seebeck_mass_in_electron_masses": {"300 K": [1.7, 1.7, 1.6, 0.97], "600 K": [1.4, 1.4, 1.3, 1.1], "900 K": [1.3, 1.3, 1.2, 1.1]}, "highest_power_factor_over_relaxation_time_1e10_W_per_m_K2_s": {"300 K": 15, "600 K": 29, "900 K": 45}, "doping_at_that_power_factor_per_cm3": {"300 K": 1e+20, "600 K": 2e+20, "900 K": 4e+20}, "seebeck_coefficient_at_that_power_factor_microvolt_per_K": {"300 K": -166, "600 K": -167, "900 K": -161}, "gap_of_these_bands_eV": 2.06}, "structure": {"cell": {"a": 7.361, "b": 7.525, "c": 7.734, "alpha": 89.02, "beta": 89.31, "gamma": 89.33}, "sites": [["W", "2i", 0.2429, 0.022, 0.284], ["W", "2i", 0.2488, 0.5244, 0.2167], ["W", "2i", 0.2514, 0.5292, 0.7192], ["W", "2i", 0.257, 0.0267, 0.7815], ["O", "2i", -0.0001, 0.9667, 0.2828], ["O", "2i", 0.0019, 0.4663, 0.7805], ["O", "2i", 0.2178, 0.5351, 0.4947], ["O", "2i", 0.2154, 0.0342, 1.0052], ["O", "2i", 0.2169, 0.2586, 0.276], ["O", "2i", 0.214, 0.7588, 0.7693], ["O", "2i", 0.2855, 0.7589, 0.2246], ["O", "2i", 0.2835, 0.2585, 0.731], ["O", "2i", 0.2823, 0.488, 0.9947], ["O", "2i", 0.2843, 0.9871, 0.5054], ["O", "2i", 0.4979, 0.4655, 0.282], ["O", "2i", 0.4996, 0.0331, 0.2153]], "relaxed_in": "r²SCAN", "starting_structure": "a measured one from the Crystallography Open Database"}, "ground_state": {"method": "r²SCAN", "program": "dft", "energy_above_hull_meV_per_atom": 0, "magnetic_order": "none"}, "notes_on_the_results": {"notes": ["The bands have a gap of 2.06 eV, against a gap of 2.11 eV without spin–orbit coupling.", "Within 0.3 eV of their bottom, the conduction bands have minima at Γ (one valley), at Γ (one valley, 0.02 eV higher) and at Γ (one valley, 0.30 eV higher).", "The values without an axis are for grains of all orientations side by side. In so low a symmetry the axes are the conductivity's principal ones, which are found anew at each doping and temperature. It can conduct under 5% as well along the third as it does at best, so the coefficient there is of little use."], "on_the_method": {"known_error": "In our only tests with gaps over 1 eV in r²SCAN, on three oxides and TiCoSb, whose gaps reach 2.2 eV, it fell short of all 14 measured coefficients, typically by a third."}}, "run_times": {"this_property": ["r²SCAN+SOC single point with band energies, 5 runs (32 atoms, 3×3×3 k-mesh): from 66 s (bands at 50 k-points) to 2.2 min (bands at 131 k-points) on 16 vCPUs (AMD EPYC), summing to 9.3 min.", "BoltzTraP2, band interpolation and Boltzmann transport (32 atoms, 30 bands, 511 irreducible k-points): 11 s on 4 vCPUs (AMD EPYC).", "BoltzTraP2, band interpolation and search for valleys (32 atoms, 30 bands, 511 irreducible k-points): 6 s on 4 vCPUs (AMD EPYC).", "Together these used 2.5 vCPU-hours."]}}